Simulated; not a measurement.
{"formula": "C11H12N2O9", "space_group": "P-1", "property": "electric field gradients and quadrupole couplings", "method": {"name": "r²SCAN+rVV10", "program": "dft", "known_error": "In our tests on 74 crystals, 83 quadrupole couplings of various elements lay typically 10% from the measured ones, and within 25% four times in five, though small ones can be far off."}, "notes": ["The gradients are for atoms at rest. Vzz is the tensor's principal value of largest size. A coupling is the size of eQVzz/h, for the isotope's tabulated quadrupole moment Q (Stone, IAEA, INDC(NDS)-0833, 2021). A site's number counts its element's sites in the structure's order.", "Our tests had no ²H, and no ¹⁴N in a molecule. Where water or a CH₃, NH₃ or NH₄ group turns, a measured coupling is an average, and can be far smaller.", "The remaining notes are on the crystal's structure and ground state.", "In a crystal of molecules, the gap in r²SCAN+rVV10 was typically 35 to 45% narrower than by G₀W₀ in our tests."], "caution": "Some of these results are doubtful; see the notes after them.", "structure": {"cell": {"a": 6.302, "b": 9.598, "c": 10.391, "alpha": 79.38, "beta": 79.33, "gamma": 83.82}, "sites": [["C", "2i", 0.0538, 0.1722, 0.0729], ["C", "2i", 0.2235, 0.7447, 0.3601], ["C", "2i", 0.2395, 0.1638, 0.9589], ["C", "2i", 0.2341, 0.8757, 0.3956], ["C", "2i", 0.2335, 0.617, 0.4531], ["C", "2i", 0.2571, 0.2928, 0.177], ["C", "2i", 0.2478, 0.6289, 0.5858], ["C", "2i", 0.2497, 0.8814, 0.5256], ["C", "2i", 0.256, 0.7598, 0.621], ["C", "2i", 0.2632, 0.4976, 0.6836], ["C", "2i", 0.4467, 0.285, 0.0655], ["H", "2i", 0.0408, 0.92, 0.9097], ["H", "2i", 0.0518, 0.7309, 0.9498], ["H", "2i", 0.1546, 0.3912, 0.1559], ["H", "2i", 0.1846, 0.1711, 0.8644], ["H", "2i", 0.2274, 0.9717, 0.322], ["H", "2i", 0.2479, 0.4198, 0.5048], ["H", "2i", 0.27, 0.7677, 0.7212], ["H", "2i", 0.3121, 0.2902, 0.2709], ["H", "2i", 0.3008, 0.4195, 0.8618], ["H", "2i", 0.3423, 0.0652, 0.9776], ["H", "2i", 0.4467, 0.8114, 0.913], ["H", "2i", 0.541, 0.3774, 0.0472], ["O", "2i", 0.1328, 0.1733, 0.1929], ["O", "2i", 0.2042, 0.86, 0.1482], ["O", "2i", 0.1873, 0.632, 0.188], ["O", "2i", 0.2341, 0.4911, 0.4203], ["O", "2i", 0.2629, 0.1245, 0.4776], ["O", "2i", 0.2702, 0.3788, 0.652], ["O", "2i", 0.2723, 0.516, 0.8039], ["O", "2i", 0.2713, 0.0202, 0.6805], ["O", "2i", 0.3713, 0.2811, 0.944], ["N", "2i", 0.2042, 0.7449, 0.2228], ["N", "2i", 0.2618, 0.018, 0.564]], "relaxed_in": "r²SCAN+rVV10", "starting_structure": "a measured one from the Crystallography Open Database"}, "values": {"sites": {"C1": {"Vzz_1e21_V_per_m2": 3.78, "asymmetry": 0.24}, "C2": {"Vzz_1e21_V_per_m2": 2.6, "asymmetry": 0.56}, "C3": {"Vzz_1e21_V_per_m2": 4.51, "asymmetry": 0.21}, "C4": {"Vzz_1e21_V_per_m2": 4.22, "asymmetry": 0.36}, "C5": {"Vzz_1e21_V_per_m2": -3.14, "asymmetry": 0.79}, "C6": {"Vzz_1e21_V_per_m2": 3.78, "asymmetry": 0.25}, "C7": {"Vzz_1e21_V_per_m2": 0.96, "asymmetry": 0.95}, "C8": {"Vzz_1e21_V_per_m2": 2.63, "asymmetry": 0.87}, "C9": {"Vzz_1e21_V_per_m2": 4.32, "asymmetry": 0.19}, "C10": {"Vzz_1e21_V_per_m2": 3.48, "asymmetry": 0.69}, "C11": {"Vzz_1e21_V_per_m2": 4.34, "asymmetry": 0.11}, "H1": {"Vzz_1e21_V_per_m2": 2.76, "asymmetry": 0.06, "isotope": "2H", "quadrupole_coupling_size_MHz": 0.191, "highest_NQR_line_MHz": 0.146}, "H2": {"Vzz_1e21_V_per_m2": 2.58, "asymmetry": 0.05, "isotope": "2H", "quadrupole_coupling_size_MHz": 0.178, "highest_NQR_line_MHz": 0.136}, "H3": {"Vzz_1e21_V_per_m2": 2.61, "asymmetry": 0.06, "isotope": "2H", "quadrupole_coupling_size_MHz": 0.18, "highest_NQR_line_MHz": 0.138}, "H4": {"Vzz_1e21_V_per_m2": 2.7, "asymmetry": 0.07, "isotope": "2H", "quadrupole_coupling_size_MHz": 0.187, "highest_NQR_line_MHz": 0.143}, "H5": {"Vzz_1e21_V_per_m2": 2.58, "asymmetry": 0.01, "isotope": "2H", "quadrupole_coupling_size_MHz": 0.178, "highest_NQR_line_MHz": 0.134}, "H6": {"Vzz_1e21_V_per_m2": 2.05, "asymmetry": 0.21, "isotope": "2H", "quadrupole_coupling_size_MHz": 0.142, "highest_NQR_line_MHz": 0.114}, "H7": {"Vzz_1e21_V_per_m2": 2.89, "asymmetry": 0.02, "isotope": "2H", "quadrupole_coupling_size_MHz": 0.2, "highest_NQR_line_MHz": 0.151}, "H8": {"Vzz_1e21_V_per_m2": 2.75, "asymmetry": 0.06, "isotope": "2H", "quadrupole_coupling_size_MHz": 0.19, "highest_NQR_line_MHz": 0.145}, "H9": {"Vzz_1e21_V_per_m2": 1.98, "asymmetry": 0.19, "isotope": "2H", "quadrupole_coupling_size_MHz": 0.137, "highest_NQR_line_MHz": 0.109}, "H10": {"Vzz_1e21_V_per_m2": 2.66, "asymmetry": 0.08, "isotope": "2H", "quadrupole_coupling_size_MHz": 0.184, "highest_NQR_line_MHz": 0.142}, "H11": {"Vzz_1e21_V_per_m2": 2.62, "asymmetry": 0.08, "isotope": "2H", "quadrupole_coupling_size_MHz": 0.181, "highest_NQR_line_MHz": 0.14}, "H12": {"Vzz_1e21_V_per_m2": 2.75, "asymmetry": 0.07, "isotope": "2H", "quadrupole_coupling_size_MHz": 0.19, "highest_NQR_line_MHz": 0.146}, "O1": {"Vzz_1e21_V_per_m2": -18.6, "asymmetry": 0.85, "isotope": "17O", "quadrupole_coupling_size_MHz": 11.5, "highest_NQR_line_MHz": 3.12}, "O2": {"Vzz_1e21_V_per_m2": -21.9, "asymmetry": 0.71, "isotope": "17O", "quadrupole_coupling_size_MHz": 13.5, "highest_NQR_line_MHz": 3.75}, "O3": {"Vzz_1e21_V_per_m2": -23.0, "asymmetry": 0.62, "isotope": "17O", "quadrupole_coupling_size_MHz": 14.2, "highest_NQR_line_MHz": 4.01}, "O4": {"Vzz_1e21_V_per_m2": 13.2, "asymmetry": 0.09, "isotope": "17O", "quadrupole_coupling_size_MHz": 8.19, "highest_NQR_line_MHz": 2.45}, "O5": {"Vzz_1e21_V_per_m2": -22.3, "asymmetry": 0.68, "isotope": "17O", "quadrupole_coupling_size_MHz": 13.8, "highest_NQR_line_MHz": 3.85}, "O6": {"Vzz_1e21_V_per_m2": -12.6, "asymmetry": 0.36, "isotope": "17O", "quadrupole_coupling_size_MHz": 7.8, "highest_NQR_line_MHz": 2.28}, "O7": {"Vzz_1e21_V_per_m2": 12.4, "asymmetry": 0.18, "isotope": "17O", "quadrupole_coupling_size_MHz": 7.7, "highest_NQR_line_MHz": 2.3}, "O8": {"Vzz_1e21_V_per_m2": -22.5, "asymmetry": 0.65, "isotope": "17O", "quadrupole_coupling_size_MHz": 13.9, "highest_NQR_line_MHz": 3.9}, "O9": {"Vzz_1e21_V_per_m2": -18.4, "asymmetry": 0.76, "isotope": "17O", "quadrupole_coupling_size_MHz": 11.4, "highest_NQR_line_MHz": 3.15}, "N1": {"Vzz_1e21_V_per_m2": -1.8, "asymmetry": 0.23, "Vzz_axis": "at 61° to its shortest bond (to O)", "isotope": "14N", "quadrupole_coupling_size_MHz": 0.889, "highest_NQR_line_MHz": 0.718}, "N2": {"Vzz_1e21_V_per_m2": -2.19, "asymmetry": 0.17, "Vzz_axis": "at 62° to its shortest bond (to O)", "isotope": "14N", "quadrupole_coupling_size_MHz": 1.08, "highest_NQR_line_MHz": 0.858}}}, "ground_state": {"method": "r²SCAN+rVV10", "program": "dft", "energy_above_hull_meV_per_atom": 414, "magnetic_order": "none"}, "notes_on_the_results": {"notes": ["By Löwdin's projections, N1's p orbital along the axis of Vzz holds 1.12 electrons, and the two across it 1.06 each on average; N2's p orbital along the axis of Vzz holds 1.13 electrons, and the two across it 1.06 each on average. These counts move charge from anions to cations, so they compare only between sites with like neighbours, and to about 0.03 electron. In our tests an imbalance of under 0.2 electron followed the gradient poorly.", "Where the asymmetry is near 1, Vzz's sign and axis say little.", "The remaining notes are on the crystal's structure and ground state.", "Its volume ends 9% smaller than in the measured structure from which it began. The calculation leaves out thermal and zero-point expansion."]}, "run_times": {"this_property": ["r²SCAN+rVV10 single point with electric field gradients (68 atoms, 72 k-points): 38 s on 16 vCPUs (Intel Xeon).", "r²SCAN+rVV10 single point (68 atoms, 72 k-points): 83 s on 16 vCPUs (Intel Xeon).", "Together these used 32 vCPU-minutes."]}}